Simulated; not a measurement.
{"formula": "MnFe6Ga6", "space_group": "Immm", "property": "magnetic moments under pressure", "method": {"name": "r²SCAN, from cells of slightly less and more volume with the shape and atoms relaxed, at 0 K", "program": "dft", "known_error": "In our tests of r²SCAN on three strongly magnetic metals, the net moment's fall with pressure was within 12% of the measured one in two of them, but three times too small in YFe₂, and in 29 crystals whose d ln m/d ln V was 1 or more, another meta-GGA found no magnetic order in half, and typically differed by a factor of two in the rest."}, "notes": ["The remaining notes are on the crystal's structure and ground state.", "r²SCAN can give a metal moments that are too large, or that the real one lacks, and can choose the wrong order."], "values": {"log_moment_slope_with_log_volume": 0.78, "hydrostatic_bulk_modulus_GPa": 127}, "structure": {"cell": {"a": 4.951, "b": 8.422, "c": 8.55}, "sites": [["Mn", "2a", 0, 0, 0], ["Fe", "4h", 0, 0.2536, 0.5], ["Fe", "8k", 0.25, 0.25, 0.25], ["Ga", "4g", 0, 0.3086, 0], ["Ga", "4i", 0, 0, 0.3364], ["Ga", "4j", 0.5, 0, 0.1699]], "relaxed_in": "r²SCAN", "starting_structure": "a calculated one from the Alexandria database"}, "ground_state": {"method": "r²SCAN", "program": "dft", "energy_above_hull_meV_per_atom": 0, "magnetic_order": "ferromagnetic"}, "notes_on_the_results": {"notes": ["With 2% less and more volume (steps of 0.02 in ln V), and the shape and atoms relaxed, in the same magnetic order, the pressure changes by +2.66 and −2.41 GPa, which is a bulk modulus of 127 GPa. Each 1% of volume changes a by 0.32%, b by 0.36% and c by 0.31%.", "The integral of the spin density's size, which is 1.57 μB per atom, changes by −1.58% when squeezed and by +1.52% when stretched, so d ln m/d ln V is 0.78. The net moment changes by −0.166 and +0.159 μB per formula unit."]}, "run_times": {"this_property": ["r²SCAN relaxation in a fixed cell, 6 runs (13 atoms, 500 k-points, spin-polarised): from 26 s (1 step) to 91 s (2 steps) on 16 vCPUs (AMD EPYC), summing to 4.7 min."]}}